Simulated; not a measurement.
{"formula": "RbSc(SeO3)2", "space_group": "P6_3mc", "property": "band gap under pressure", "method": {"name": "r²SCAN, from cells of slightly less and more volume with the shape and atoms relaxed, at 0 K", "program": "dft", "known_error": "In our tests of r²SCAN on nine mostly stiff crystals without moments, the gap's dE/d ln V was on average 1.0 eV from the measured one and its dE/dP 7 meV per GPa, though a soft crystal's error per GPa can be many times that."}, "notes": ["The remaining notes are on the crystal's structure and ground state.", "The gap in r²SCAN is typically 20 to 30% too narrow, by our tests."], "caution": "Some of these results are doubtful; see the notes after them.", "structure": {"cell": {"a": 5.622, "c": 12.263}, "sites": [["Rb", "2b", "1/3", "2/3", 0], ["Sc", "2b", "1/3", "2/3", 0.3092], ["Se", "2a", 0, 0, 0.3441], ["Se", "2b", "1/3", "2/3", 0.6527], ["O", "6c", 0.1559, 0.8441, 0.4084], ["O", "6c", 0.4904, 0.5096, 0.7119]], "relaxed_in": "r²SCAN", "starting_structure": "a measured one from the Crystallography Open Database"}, "values": {"gap_slope_with_pressure_meV_per_GPa": -35.1, "gap_slope_with_log_volume_eV": 0.9, "least_direct_gap_slope_with_log_volume_eV": 1.16, "hydrostatic_bulk_modulus_GPa": 25.7}, "ground_state": {"method": "r²SCAN", "program": "dft", "energy_above_hull_meV_per_atom": 0, "band_gap_eV": 4.72, "magnetic_order": "none"}, "notes_on_the_results": {"notes": ["With 2% less and more volume (steps of 0.02 in ln V), and the shape and atoms relaxed, the pressure changes by +0.55 and −0.48 GPa, which is a bulk modulus of 25.7 GPa. Each 1% of volume changes a by 0.05% and c by 0.90%.", "The r²SCAN gap changes by −19 meV when squeezed and by +17 meV when stretched, so dE/d ln V is 0.90 eV and dE/dP is −35.1 meV per GPa.", "The least direct gap changes by −25 meV when squeezed and by +22 meV when stretched, so its dE/d ln V is 1.16 eV and its dE/dP is −45.3 meV per GPa.", "A slope of under 1 eV in the volume is within the method's error, so even its sign is unsure."]}, "run_times": {"this_property": ["r²SCAN relaxation in a fixed cell, 5 runs (20 atoms, 147 k-points): from 13 s (2 steps) to 37 s (5 steps) on 16 vCPUs (AMD EPYC), summing to 1.9 min.", "r²SCAN single point with band energies, 3 runs (20 atoms, 32 k-points, bands at 36 k-points): 11 s each on 16 vCPUs (AMD EPYC), summing to 33 s.", "Together these used 40 vCPU-minutes."]}}